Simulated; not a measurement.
{"formula": "Sc(HPO4)(H2PO4)·H2O", "space_group": "P2_1/c", "property": "electric field gradients and quadrupole couplings", "method": {"name": "r²SCAN", "program": "dft", "known_error": "In our tests on 74 crystals, 83 quadrupole couplings of various elements lay typically 10% from the measured ones, and within 25% four times in five, though small ones can be far off."}, "notes": ["The gradients are for atoms at rest. Vzz is the tensor's principal value of largest size. A coupling is the size of eQVzz/h, for the isotope's tabulated quadrupole moment Q (Stone, IAEA, INDC(NDS)-0833, 2021). A site's number counts its element's sites in the structure's order.", "Our tests had no ²H. Where water or a CH₃, NH₃ or NH₄ group turns, a measured coupling is an average, and can be far smaller.", "The remaining notes are on the crystal's structure and ground state.", "The gap in r²SCAN is typically 20 to 30% too narrow, by our tests."], "caution": "Some of these results are doubtful; see the notes after them.", "values": {"sites": {"Sc": {"Vzz_1e21_V_per_m2": -2.22, "asymmetry": 0.62, "Vzz_axis": "at 84° to its shortest bond (to O)", "isotope": "45Sc", "quadrupole_coupling_size_MHz": 11.8, "highest_NQR_line_MHz": 2.43}, "H1": {"Vzz_1e21_V_per_m2": 4.1, "asymmetry": 0.12, "isotope": "2H", "quadrupole_coupling_size_MHz": 0.284, "highest_NQR_line_MHz": 0.221}, "H2": {"Vzz_1e21_V_per_m2": 1.4, "asymmetry": 0.18, "isotope": "2H", "quadrupole_coupling_size_MHz": 0.097, "highest_NQR_line_MHz": 0.077}, "H3": {"Vzz_1e21_V_per_m2": 3.89, "asymmetry": 0.07, "isotope": "2H", "quadrupole_coupling_size_MHz": 0.269, "highest_NQR_line_MHz": 0.206}, "H4": {"Vzz_1e21_V_per_m2": 2.49, "asymmetry": 0.11, "isotope": "2H", "quadrupole_coupling_size_MHz": 0.172, "highest_NQR_line_MHz": 0.134}, "H5": {"Vzz_1e21_V_per_m2": 4.1, "asymmetry": 0.12, "isotope": "2H", "quadrupole_coupling_size_MHz": 0.283, "highest_NQR_line_MHz": 0.221}, "P1": {"Vzz_1e21_V_per_m2": -3.2, "asymmetry": 0.84}, "P2": {"Vzz_1e21_V_per_m2": 2.62, "asymmetry": 0.27}, "O1": {"Vzz_1e21_V_per_m2": 8.87, "asymmetry": 0.18, "isotope": "17O", "quadrupole_coupling_size_MHz": 5.49, "highest_NQR_line_MHz": 1.64}, "O2": {"Vzz_1e21_V_per_m2": 8.71, "asymmetry": 0.23, "isotope": "17O", "quadrupole_coupling_size_MHz": 5.39, "highest_NQR_line_MHz": 1.6}, "O3": {"Vzz_1e21_V_per_m2": -15.7, "asymmetry": 0.69, "isotope": "17O", "quadrupole_coupling_size_MHz": 9.7, "highest_NQR_line_MHz": 2.7}, "O4": {"Vzz_1e21_V_per_m2": 8.85, "asymmetry": 0.13, "isotope": "17O", "quadrupole_coupling_size_MHz": 5.48, "highest_NQR_line_MHz": 1.64}, "O5": {"Vzz_1e21_V_per_m2": -11.2, "asymmetry": 0.92, "isotope": "17O", "quadrupole_coupling_size_MHz": 6.93, "highest_NQR_line_MHz": 1.86}, "O6": {"Vzz_1e21_V_per_m2": 13.5, "asymmetry": 0.83, "isotope": "17O", "quadrupole_coupling_size_MHz": 8.36, "highest_NQR_line_MHz": 2.28}, "O7": {"Vzz_1e21_V_per_m2": 11.7, "asymmetry": 0.85, "isotope": "17O", "quadrupole_coupling_size_MHz": 7.26, "highest_NQR_line_MHz": 1.97}, "O8": {"Vzz_1e21_V_per_m2": 8.97, "asymmetry": 0.17, "isotope": "17O", "quadrupole_coupling_size_MHz": 5.55, "highest_NQR_line_MHz": 1.66}, "O9": {"Vzz_1e21_V_per_m2": 8.73, "asymmetry": 0.48, "isotope": "17O", "quadrupole_coupling_size_MHz": 5.41, "highest_NQR_line_MHz": 1.56}}}, "structure": {"cell": {"a": 5.343, "b": 8.965, "c": 14.812, "beta": 96.15}, "sites": [["Sc", "4e", 0.238, 0.0251, 0.3456], ["H", "4e", 0.1423, 0.4924, 0.3575], ["H", "4e", 0.2461, 0.1894, 0.9385], ["H", "4e", 0.2401, 0.7085, 0.0441], ["H", "4e", 0.3445, 0.1892, 0.177], ["H", "4e", 0.4205, 0.4992, 0.4016], ["P", "4e", 0.2254, 0.1634, 0.5627], ["P", "4e", 0.2827, 0.7574, 0.6914], ["O", "4e", 0.0432, 0.6169, 0.9269], ["O", "4e", 0.0881, 0.6251, 0.2082], ["O", "4e", 0.2538, 0.0363, 0.9104], ["O", "4e", 0.2372, 0.6122, 0.7396], ["O", "4e", 0.2444, 0.1978, 0.4588], ["O", "4e", 0.2598, 0.7106, 0.5879], ["O", "4e", 0.2923, 0.1833, 0.1096], ["O", "4e", 0.4176, 0.0455, 0.5918], ["O", "4e", 0.4482, 0.186, 0.2812]], "relaxed_in": "r²SCAN", "starting_structure": "a measured one from the Crystallography Open Database"}, "ground_state": {"method": "r²SCAN", "program": "dft", "energy_above_hull_meV_per_atom": 14, "magnetic_order": "none"}, "notes_on_the_results": {"notes": ["Where the asymmetry is near 1, Vzz's sign and axis say little.", "The remaining notes are on the crystal's structure and ground state.", "The crystal's relaxation moved far from the starting structure."]}, "run_times": {"this_property": ["r²SCAN single point with electric field gradients (68 atoms, 60 k-points): 22 s on 16 vCPUs (AMD EPYC)."]}}